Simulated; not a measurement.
{"material": "amorphous SiO₂/largely crystalline HfO₂ with an oxide layer of 75% U and 25% Yb", "family": "dipole layers between amorphous silica and largely crystalline hafnia", "design": {"dopant": "U", "codopant": "Yb", "share": 25}, "added_cations_1e14_per_cm2": {"U": 5.44, "Yb": 1.81}, "method": "Learned potentials made this structure. NEP89 quenched the two films, and PET-MAD relaxed them, and then, with every mass set to 25 u, melted the middle of the stack at 5000 K, held it at 3200 K for 4.5 ps, cooled it to 1400 K in 9 ps and then to 100 K, and relaxed it. r²SCAN in VASP at 420 eV (PAW, Γ point, dipole correction) then relaxed it for up to 12 steps, towards 0.12 eV/Å. Atoms tagged 0 stayed where the potentials put them, and those tagged 2 moved as one body. A threshold shift is the vacuum step of a blank, which is the same stack with a layer of HfO₂, less this stack's. The learned potential is poor for open 4f shells, so it melted Lu in place of Yb, and only the DFT relaxation tells the two apart. There Yb is trivalent, with its 4f electrons held in the core, so their levels are left out of the gap. Our DFT code has no PAW file of Eu, Gd or Yb with 4f in the core, so VASP calculated these cells. The undoped ones are our DFT code's.", "check_against_measurements": "This method missed its check: for six elements, differences between mean shifts were 0.32 V off, where 0.25 was allowed and predicting no change gives 0.44. That supports a large change's direction, and not its size. The other quantities are unchecked. No measured shift was compared for U. No measured shift was compared for Yb.", "limits": "There is no silicon channel, gate metal or fixed charge, and the layer was put at the interface by hand. The potentials have no explicit long-range electrostatics. PET-MAD's energies favour large dipoles more than r²SCAN's do, so it probably exaggerates differences between layers. The slab's free faces can set its gap. The melt's height is fixed by an assumed volume for each oxide, which the added thickness mostly repeats.", "note": "This is one small glass. Its step scatters from glass to glass by 0.6 to 1.2 V, depending on the layer, so only the mean of many is a prediction. A state's shares are of its weight inside VASP's PAW spheres, and another division would give other shares.", "zero_of_the_shifts": "The blank only adds HfO₂ to HfO₂, which should shift nothing, yet its vacuum step lies 0.26 ± 0.05 V from that of the stack with no layer, for an unknown cause. So the zero of these shifts is unsure by about that much, and those from the blank were mostly more negative than the measured ones. This layer's mean shift is negative from the blank and positive from the stack with no layer, so the calculation doesn't show which way it moves a threshold.", "threshold_shift_of_all_cells_V": {"mean": -0.079, "standard_error": 0.065, "cells": 127, "mean_from_the_stack_with_no_layer": 0.186}, "r2SCAN": {"vacuum_step_hafnia_less_silica_eV": -2.079, "slab_gap_eV": 1.5, "highest_filled_state_shares": {"Si": 0.01, "O": 0.89, "Hf": 0.0, "Yb": 0.11, "U": 0.0}, "lowest_empty_state_shares": {"Si": 0.0, "O": 0.03, "Hf": 0.01, "Yb": 0.0, "U": 0.97}, "threshold_shift_V": 1.228, "largest_force_left_eV_per_angstrom": 0.146, "dopants": {"U": {"effective_coordination_number": 4.91, "oxygen_bond_angstrom": 2.045, "share_of_its_oxygens_on_Si": 0.16, "share_of_its_oxygens_on_Hf": 0.65}, "Yb": {"effective_coordination_number": 4.15, "oxygen_bond_angstrom": 2.088, "share_of_its_oxygens_on_Si": 0.86, "share_of_its_oxygens_on_Hf": 0.14}}, "Si_O_Si_bridges": 41, "oxygens_on_one_Si": 15, "O_O_bonds": 0}, "structure_from_the_learned_potentials": {"cell_angstrom": [10.5, 10.5, 30.0], "elements": "Si O Si O O O O O O Si O O O O Si Si O Si O Si O O O O Si O Si Si O O Si O O Si Si Si O O O Si O Si O O O Si Si Si Si O O O O O O O O O O O Si Si O O Si O O Si O O O O O O O Hf Hf O O Hf O O O Hf O O Hf O Hf O O Hf O Hf O O Hf Hf O O Hf O O Hf O O O O Hf Hf Hf O O O O O Hf O Hf O O O O O O O O Hf Hf O O O Hf Hf Hf O O O O O O Hf Hf O O O O O Yb O Yb U O U O U U O O O O U O O O O U O O O O O O", "tags": "00010100001101010001111001111001111101100101001000011001000111011110001111212111112121212121211111221211212122221112212222211211122122121222122211111111111111111111111111111", "positions_angstrom": [[9.522, 5.212, 6.37], [1.116, 10.161, 7.581], [8.882, 2.516, 6.363], [4.124, 8.481, 17.518], [2.77, 6.05, 5.538], [8.743, 7.899, 13.204], [8.828, 3.955, 5.586], [6.67, 3.954, 8.936], [2.35, 8.626, 5.656], [1.227, 9.735, 5.991], [1.589, 2.504, 19.456], [8.242, 10.393, 17.105], [7.623, 1.512, 6.096], [4.199, 8.351, 9.908], [9.323, 7.994, 6.31], [3.402, 4.571, 9.11], [2.025, 3.406, 5.275], [4.542, 7.228, 8.821], [2.175, 1.933, 7.326], [1.161, 1.918, 11.425], [8.652, 1.466, 10.387], [0.994, 1.688, 9.765], [6.003, 2.033, 10.824], [5.944, 7.46, 8.002], [6.15, 8.318, 6.622], [10.061, 3.82, 14.909], [3.338, 0.133, 12.509], [10.365, 8.234, 9.38], [2.899, 0.087, 9.209], [8.635, 5.38, 7.738], [1.447, 2.0, 5.869], [10.019, 7.22, 10.702], [8.639, 3.066, 12.847], [10.061, 6.97, 17.571], [10.056, 7.415, 12.441], [8.831, 1.673, 12.034], [1.71, 0.561, 5.148], [4.192, 3.186, 9.427], [7.582, 0.77, 12.575], [3.375, 7.465, 6.106], [9.518, 6.581, 5.528], [8.559, 3.476, 14.462], [7.717, 8.217, 6.202], [4.502, 5.747, 9.4], [3.365, 7.484, 7.731], [2.111, 4.739, 6.252], [2.808, 9.181, 10.018], [8.258, 4.146, 8.713], [6.875, 0.624, 7.262], [3.033, 4.495, 7.547], [9.944, 7.774, 7.816], [6.895, 10.061, 10.435], [1.042, 3.44, 12.001], [5.924, 9.937, 6.715], [8.842, 2.826, 7.961], [9.583, 9.553, 9.879], [4.935, 7.755, 5.651], [0.576, 4.932, 6.75], [10.242, 9.147, 5.622], [1.47, 8.359, 9.551], [8.295, 0.017, 9.716], [5.725, 2.688, 9.368], [5.98, 1.523, 8.255], [9.728, 8.278, 18.562], [6.3, 0.61, 11.567], [9.006, 4.327, 10.09], [1.178, 6.76, 17.334], [1.67, 0.915, 8.478], [10.326, 1.927, 5.992], [8.086, 10.448, 8.108], [2.071, 4.891, 9.887], [10.393, 1.173, 12.167], [2.865, 1.974, 16.456], [6.606, 5.958, 18.962], [1.512, 4.536, 24.848], [5.022, 4.707, 19.603], [8.517, 5.981, 23.317], [1.578, 0.978, 21.307], [6.861, 8.596, 18.787], [8.462, 4.745, 19.427], [5.023, 2.666, 19.532], [10.077, 3.833, 20.363], [6.76, 2.145, 22.842], [10.374, 1.873, 20.678], [1.505, 2.092, 24.785], [9.806, 7.809, 16.031], [3.26, 3.388, 24.424], [6.831, 4.039, 20.553], [6.762, 3.395, 24.428], [5.022, 0.945, 21.267], [5.015, 9.786, 24.844], [3.327, 1.95, 20.615], [10.258, 7.388, 22.826], [10.209, 7.602, 20.66], [1.65, 9.73, 16.698], [6.287, 3.684, 17.076], [3.124, 6.658, 16.742], [3.18, 7.558, 20.703], [6.765, 10.115, 23.031], [8.517, 9.793, 24.842], [6.693, 2.046, 20.645], [3.265, 4.859, 23.032], [3.212, 4.028, 20.57], [8.571, 9.924, 19.069], [10.261, 10.114, 23.02], [4.955, 0.162, 12.324], [3.259, 2.138, 22.836], [7.982, 2.255, 15.374], [5.015, 0.729, 23.322], [10.264, 8.642, 24.41], [1.512, 0.726, 23.309], [10.253, 2.142, 22.83], [2.73, 9.449, 11.592], [2.822, 10.385, 14.004], [10.307, 0.477, 19.197], [8.513, 2.1, 24.794], [5.015, 5.977, 23.321], [8.814, 5.795, 17.454], [3.266, 8.64, 24.414], [6.775, 7.393, 22.835], [3.268, 7.386, 22.832], [3.266, 10.111, 23.024], [5.009, 4.538, 24.852], [8.18, 2.777, 18.759], [5.044, 6.172, 21.153], [1.514, 7.345, 24.78], [3.21, 0.523, 18.935], [7.325, 1.82, 17.15], [6.976, 5.615, 16.41], [8.524, 7.349, 24.792], [6.764, 4.865, 23.038], [1.48, 8.525, 20.521], [8.512, 0.733, 23.316], [1.514, 5.972, 23.313], [6.732, 7.442, 20.51], [5.007, 2.095, 24.798], [8.521, 1.079, 21.132], [5.02, 7.346, 24.79], [8.514, 4.543, 24.849], [10.263, 4.859, 23.028], [8.415, 6.181, 21.059], [6.77, 8.643, 24.42], [10.26, 3.389, 24.42], [1.515, 9.786, 24.835], [2.582, 4.997, 15.492], [4.946, 5.814, 16.286], [10.263, 6.1, 19.258], [2.717, 7.737, 15.111], [1.146, 4.478, 13.964], [2.63, 1.475, 11.922], [0.257, 5.026, 10.778], [5.164, 9.855, 18.415], [0.786, 8.355, 12.946], [1.534, 4.762, 19.383], [3.655, 4.221, 17.939], [4.186, 3.602, 16.159], [1.304, 9.095, 14.819], [7.08, 7.551, 15.999], [8.489, 8.727, 20.789], [0.118, 5.907, 12.766], [4.618, 3.128, 14.483], [8.281, 8.963, 15.199], [0.118, 1.662, 16.777], [6.798, 0.58, 19.194], [0.926, 4.196, 17.781], [1.542, 6.025, 21.145], [1.529, 1.089, 17.732], [4.844, 8.661, 20.304], [5.494, 0.792, 17.04], [6.854, 9.888, 14.649], [7.613, 4.78, 14.762], [10.139, 10.114, 14.692], [3.316, 6.353, 19.067]]}, "structure_after_r2SCAN": {"cell_angstrom": [10.5, 10.5, 30.0], "elements": "Si O Si O O O O O O Si O O O O Si Si O Si O Si O O O O Si O Si Si O O Si O O Si Si Si O O O Si O Si O O O Si Si Si Si O O O O O O O O O O O Si Si O O Si O O Si O O O O O O O Hf Hf O O Hf O O O Hf O O Hf O Hf O O Hf O Hf O O Hf Hf O O Hf O O Hf O O O O Hf Hf Hf O O O O O Hf O Hf O O O O O O O O Hf Hf O O O Hf Hf Hf O O O O O O Hf Hf O O O O O Yb O Yb U O U O U U O O O O U O O O O U O O O O O O", "tags": "00010100001101010001111001111001111101100101001000011001000111011110001111212111112121212121211111221211212122221112212222211211122122121222122211111111111111111111111111111", "positions_angstrom": [[9.522, 5.212, 6.37], [1.116, 10.161, 7.581], [8.882, 2.516, 6.363], [4.11, 8.161, 17.213], [2.77, 6.05, 5.538], [8.586, 7.761, 12.974], [8.828, 3.955, 5.586], [6.67, 3.954, 8.936], [2.35, 8.626, 5.656], [1.227, 9.735, 5.991], [1.6, 2.064, 19.133], [8.226, 10.053, 16.853], [7.623, 1.512, 6.096], [4.196, 8.352, 9.899], [9.323, 7.994, 6.31], [3.444, 4.552, 9.099], [2.025, 3.406, 5.275], [4.542, 7.228, 8.821], [2.175, 1.933, 7.326], [1.132, 1.836, 11.442], [8.639, 1.386, 10.364], [0.986, 1.657, 9.784], [6.012, 1.989, 10.83], [5.944, 7.46, 8.002], [6.15, 8.318, 6.622], [9.975, 3.698, 14.83], [3.313, 0.046, 12.515], [10.354, 8.204, 9.349], [2.899, 0.084, 9.211], [8.635, 5.38, 7.738], [1.447, 2.0, 5.869], [9.961, 7.085, 10.552], [8.572, 2.957, 12.754], [10.058, 6.622, 17.207], [9.92, 7.284, 12.24], [8.81, 1.548, 11.994], [1.71, 0.561, 5.148], [4.209, 3.163, 9.424], [7.574, 0.631, 12.553], [3.375, 7.465, 6.106], [9.518, 6.581, 5.528], [8.492, 3.305, 14.361], [7.717, 8.217, 6.202], [4.519, 5.745, 9.394], [3.365, 7.484, 7.731], [2.111, 4.739, 6.252], [2.798, 9.164, 9.991], [8.258, 4.146, 8.713], [6.875, 0.624, 7.262], [3.033, 4.495, 7.547], [9.944, 7.774, 7.816], [6.843, 10.001, 10.402], [0.985, 3.368, 11.976], [5.924, 9.937, 6.715], [8.842, 2.826, 7.961], [9.533, 9.466, 9.919], [4.935, 7.755, 5.651], [0.576, 4.932, 6.75], [10.242, 9.147, 5.622], [1.45, 8.349, 9.552], [8.262, -0.06, 9.706], [5.743, 2.676, 9.375], [5.98, 1.523, 8.255], [9.735, 7.871, 18.267], [6.267, 0.544, 11.549], [8.989, 4.27, 10.1], [1.162, 6.325, 17.02], [1.67, 0.915, 8.478], [10.326, 1.927, 5.992], [8.086, 10.448, 8.108], [2.137, 4.854, 9.923], [10.373, 1.068, 12.172], [2.835, 1.6, 16.162], [6.655, 5.568, 18.615], [1.533, 4.045, 24.474], [5.082, 4.242, 19.178], [8.539, 5.49, 22.944], [1.59, 0.529, 20.948], [6.864, 8.214, 18.516], [8.547, 4.319, 19.095], [5.044, 2.219, 19.263], [10.114, 3.397, 20.047], [6.782, 1.654, 22.468], [10.392, 1.441, 20.333], [1.527, 1.601, 24.411], [9.837, 7.486, 15.705], [3.282, 2.897, 24.05], [6.879, 3.603, 20.156], [6.783, 2.904, 24.054], [5.036, 0.461, 20.899], [5.036, 9.295, 24.47], [3.34, 1.521, 20.298], [10.28, 6.897, 22.453], [10.255, 7.147, 20.33], [1.584, 9.243, 16.479], [6.188, 3.362, 17.007], [3.1, 6.43, 16.453], [3.178, 7.077, 20.36], [6.786, 9.624, 22.657], [8.539, 9.302, 24.468], [6.715, 1.627, 20.337], [3.286, 4.368, 22.658], [3.234, 3.599, 20.215], [8.592, 9.51, 18.809], [10.283, 9.623, 22.647], [4.923, 0.104, 12.322], [3.281, 1.647, 22.462], [7.956, 2.019, 15.217], [5.037, 0.238, 22.948], [10.286, 8.151, 24.036], [1.534, 0.235, 22.936], [10.275, 1.651, 22.456], [2.702, 9.401, 11.567], [2.752, 10.158, 13.981], [10.332, 0.075, 18.828], [8.535, 1.609, 24.42], [5.037, 5.486, 22.947], [8.825, 5.454, 17.174], [3.288, 8.149, 24.04], [6.797, 6.902, 22.462], [3.29, 6.895, 22.458], [3.288, 9.62, 22.65], [5.03, 4.047, 24.478], [8.264, 2.343, 18.45], [5.073, 5.695, 20.767], [1.536, 6.854, 24.406], [3.234, 0.095, 18.646], [7.291, 1.458, 16.923], [6.895, 5.389, 16.318], [8.546, 6.858, 24.419], [6.786, 4.375, 22.665], [1.508, 8.076, 20.174], [8.534, 0.242, 22.942], [1.536, 5.481, 22.94], [6.759, 6.986, 20.188], [5.029, 1.604, 24.424], [8.548, 0.594, 20.76], [5.042, 6.855, 24.417], [8.536, 4.052, 24.475], [10.285, 4.368, 22.654], [8.436, 5.715, 20.711], [6.792, 8.152, 24.046], [10.282, 2.898, 24.046], [1.537, 9.295, 24.461], [2.65, 4.666, 15.289], [4.877, 5.493, 16.2], [10.303, 5.658, 18.964], [2.566, 7.343, 14.748], [1.042, 4.404, 13.872], [2.583, 1.405, 11.999], [0.276, 4.935, 10.681], [5.158, 9.485, 18.218], [0.654, 8.264, 12.667], [1.574, 4.313, 19.008], [3.572, 3.714, 17.706], [4.162, 3.248, 15.896], [1.206, 8.804, 14.56], [7.057, 7.271, 15.783], [8.517, 8.264, 20.481], [-0.007, 5.815, 12.673], [4.697, 2.798, 14.233], [8.184, 8.728, 14.952], [0.164, 1.202, 16.385], [6.828, 0.179, 18.901], [0.84, 3.752, 17.441], [1.583, 5.6, 20.812], [1.542, 0.66, 17.422], [4.847, 8.209, 19.984], [5.453, 0.389, 16.838], [6.661, 9.618, 14.549], [7.466, 4.528, 14.676], [10.005, 9.816, 14.478], [3.302, 5.955, 18.687]]}, "run_times": ["melt and quench of 2 cells with the learned potential PET-MAD, 64 runs (173 atoms): 2,969 to 5,810 s each on 4 vCPUs (AMD EPYC, Intel Xeon).", "r²SCAN relaxation in VASP, 127 runs (173 atoms): 1,730 to 6,597 s each on 16 vCPUs (AMD EPYC, Intel Xeon).", "HSE06 single point in VASP, 4 runs (173 atoms): 1,782 to 3,195 s each on 16 vCPUs (AMD EPYC, Intel Xeon).", "r²SCAN relaxation in VASP, with no result as it passed its time limit: 24,004 s on 16 vCPUs (Intel Xeon)."]}